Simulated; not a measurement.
{"step": "CH2CH* + O* → CH2C* + OH*", "face": "Mo(321)", "about": "Part of a network of reactions for the thermal atomic layer deposition of Mo on itself. The slab was cut from the crystal at rev-vdW-DF2's lattice (a = 3.149 Å), and is 8.2 Å thick, with its lowest 45% of atoms held. It has narrow (110) terraces, between close-packed steps. In rev-vdW-DF2's tests of this slab with Cl, CO and an adatom, a finer k-mesh than the energies' moved an energy of adsorption by up to 0.02 eV (0.9%), a wider cell (where the site was the same) by 0.010 eV (0.5%), and more held layers by 0.007 eV (0.4%), where the percentages are of those energies' mean size.", "method": "Plane-wave PAW DFT in our DFT code. rev-vdW-DF2 made the structures and vibrations, from starts that learned potentials proposed, and r²SCAN+rVV10, optB88-vdW and RPBE are single points on those structures. optB88-vdW is close kin to rev-vdW-DF2, so their agreement shows little, and RPBE has no dispersion, so it binds large fragments too weakly. A star marks what is adsorbed. Each fragment is alone in its cell on a clean face, where a film that grows is crowded and rough. Energies are electronic, with no zero-point energy unless they say so. The slab is Mo66, with its lowest 30 atoms held, in a cell of 1.11 nm² by 22.5 Å, with a dipole correction. Its k-mesh is 2×2 shifted for structures and 3×3 for energies, which are extrapolated from a Gaussian smearing of 0.2 eV. Each energy had a search for lower electronic states. rev-vdW-DF2's also tested for a magnet, and the other methods have spin only where it found one. Wavenumbers are with the slab held still, so by the reduced mass the stretch of a bond to one of its atoms is too low, by up to about half where that atom is much the lighter. Reactants and products are each at their lowest found, and apart, from runs that aren't among those timed here. Atoms count as bonded within 1.22 times the sum of their covalent radii plus 0.1 Å, and hollows of different stacking aren't told apart.", "search": "The learned potential PET-MAD began 18 scans and 40 guesses with the bonds half made, and refined the lowest, which it also tried at 24 other places. Another learned potential climbed from 32 copies of the lowest tops. DFT tried 2 of the lowest paths, and a lower one may exist. Moves between sites and conformers are taken to be faster than the step. One calculator jumped between all these structures, which is the likely cause of any warning on its trajectory's energy.", "known_errors": ["Against 15 barriers of small molecules on Ru, Rh, Ir and NiAl, derived from measurements (three are those of functionals that match molecular beams, one of them RPBE), the mean absolute error was 0.41 eV (46% of the mean size) in rev-vdW-DF2, 0.50 (55%) in r²SCAN+rVV10, 0.35 (39%) in optB88-vdW and 0.16 (18%) in RPBE. On average rev-vdW-DF2 put the 7 from the gas 0.56 eV (77%) too low, the 5 splittings on the surface 0.29 eV (31%) too low and the 3 recombinations 0.28 eV (22%) too high. In rev-vdW-DF2, 29 differences between them of over 0.2 eV (0.87 on average) were 58% off, and 86% had the right sign. So rev-vdW-DF2 missed our pass mark (0.2 eV and 25%, with differences under 50% off and 85% right in sign). RPBE met it. Trends between faces are barely tested. No measured case had a halogen, a precursor or a large ligand, or was on Mo or a silicide.", "A random 162 steps were searched again on PET-MAD alone, about three times as hard and from another seed. In rev-vdW-DF2 its top was over 0.1 eV lower (about 14% of a typical barrier) in 24, and that much higher in 11. Only 10 of the lower ones were converged saddles that lead to the products, and those were at most 0.5 eV lower.", "As a test of the program alone, VASP made r²SCAN+rVV10 single points on the same structures for 1099 steps of smaller fragments without spin. Its barriers differed from our DFT code's by a mean 0.004 eV (0.6% of their mean size), and by at most 0.03."], "outcome": "The top is a saddle that was converged on DFT's forces, with a negative curvature along its mode. DFT relaxations from its two sides gave the structures before and after it. Those could stop at 0.05 eV/Å, so either may be a shelf and no true minimum.", "top_above_the_reactants_eV": {"rev-vdW-DF2": 1.15, "r²SCAN+rVV10": 1.21, "optB88-vdW": 1.19, "RPBE": 1.15, "range": "0.06 eV, 5% of their mean size (0.06 eV without RPBE)"}, "reaction_energy_eV": {"rev-vdW-DF2": 0.26, "r²SCAN+rVV10": 0.26, "optB88-vdW": 0.24, "RPBE": 0.1, "range": "0.16 eV, 74% of their mean size (0.02 eV without RPBE)", "signs": "agree"}, "rates": {"about": "By transition-state theory, at kT/h over the highest in free energy of the top and the two sides, with no tunnelling, diffusion or count of equivalent paths. Where two fragments meet, a constant is per site, and is to be multiplied by both coverages. The adsorbate's atoms vibrate harmonically on a rigid slab, with imaginary modes and those under 50 cm⁻¹ raised to that, which understates the entropy of what is loosely bound.", "°C": [200, 300, 400], "forward": {"rev-vdW-DF2_zero_point_change_to_the_top_eV": -0.11, "rev-vdW-DF2_prefactor_over_the_top_at_300_°C_per_s": "9.8e+12", "log10_rate_constant_per_s": {"rev-vdW-DF2": [1.8, 3.8, 5.3], "r²SCAN+rVV10": [1.3, 3.4, 4.9], "optB88-vdW": [1.4, 3.5, 5.0], "RPBE": [1.8, 3.8, 5.2], "range": [0.5, 0.4, 0.4], "range_without_RPBE": [0.5, 0.4, 0.4]}}, "backward": {"rev-vdW-DF2_zero_point_change_to_the_top_eV": -0.13, "rev-vdW-DF2_prefactor_over_the_top_at_300_°C_per_s": "2.8e+12", "log10_rate_constant_per_s": {"rev-vdW-DF2": [4.4, 5.8, 6.8], "r²SCAN+rVV10": [3.8, 5.3, 6.4], "optB88-vdW": [3.7, 5.2, 6.3], "RPBE": [2.6, 4.3, 5.5], "range": [1.8, 1.5, 1.3], "range_without_RPBE": [0.7, 0.6, 0.5]}}}, "in_rev-vdW-DF2": {"apart": {"CH2CH*": "C to 3 Mo (×2); H to 1 Mo (×2)", "O*": "O to 3 Mo", "CH2C*": "C to 3 Mo (×2); H to 1 Mo", "OH*": "O to 2 Mo"}, "along_the_path": {"before": {"eV_against_the_top_on_the_structures_mesh": -1.0, "parting_C1–H2_Å": 1.14, "forming_H2–O6_Å": 2.23, "bonded": "C to 3 Mo (×2); H to 1 Mo (×2); O to 3 Mo"}, "top": {"eV_against_the_top_on_the_structures_mesh": 0.0, "parting_C1–H2_Å": 1.54, "forming_H2–O6_Å": 1.25, "bonded": "C to 3 Mo (×2); H to 1 Mo; O to 3 Mo"}, "after": {"eV_against_the_top_on_the_structures_mesh": -0.86, "parting_C1–H2_Å": 3.91, "forming_H2–O6_Å": 0.97, "bonded": "C to 3 Mo (×2); O to 2 Mo"}}, "at_the_top": {"bonds_to_the_slab_Å": {"C1–Mo(s)": [2.1, 2.18, 2.2], "H2–Mo(s)": [2.01], "C3–Mo(s)": [2.34, 2.49, 2.53], "O6–Mo(s)": [2.11, 2.13, 2.24]}, "own_bonds_Å": {"C1–C3": 1.47, "C3–H4": 1.14, "C3–H5": 1.12, "H2–O6": 1.25}, "bader_charge_e": -1.98, "bader_charges_e": {"C1": -0.87, "H2": 0.4, "C3": -0.37, "H4": -0.03, "H5": 0.01, "O6": -1.12}, "work_function_eV": {"clean": 4.45, "with_it": 4.42}, "d_band_centre_of_the_bonded_atoms_when_clean_eV": -0.18, "largest_move_of_a_slab_atom_Å": 0.14, "wavenumbers_cm-1": "1494i 256 289 320 352 413 426 455 496 626 842 929 1028 1095 1291 1418 2547 2779", "structure_Å": "C1 0.00 0.00 0.42; H2 0.44 1.30 1.12; C3 -0.99 -0.96 0.95; H4 -0.51 -1.84 1.47; H5 -1.75 -0.51 1.64; O6 0.96 2.43 1.13; Mo(s) -1.13 -0.61 -1.37; Mo(s) -0.25 1.87 -0.67; Mo(s) 1.78 -0.18 -0.68; Mo(s) -1.17 -3.30 -0.01; Mo(s) -3.24 -1.44 0.02; Mo(s) 0.71 4.26 0.04; Mo(s) 2.74 2.17 0.02"}}, "run_times": ["a search for a fragment's poses with the learned potential PET-MAD (71 atoms): 157 s on 16 vCPUs (Intel Xeon).", "a search for a step's saddles with the learned potential PET-MAD (72 atoms): 797 s on 16 vCPUs (AMD EPYC).", "rev-vdW-DF2 search for a saddle and its ends in our DFT code, with the learned potential PET-MAD choosing the steps (72 atoms): 1,579 s on 16 vCPUs (Intel Xeon).", "rev-vdW-DF2 relaxation of a slab in our DFT code (66 atoms): 29 s on 16 vCPUs (AMD EPYC).", "rev-vdW-DF2 single point on a slab in our DFT code, with a search for lower electronic states, 3 runs (66 to 72 atoms): 15 to 991 s each on 16 vCPUs (AMD EPYC, Intel Xeon).", "r²SCAN+rVV10 single point on a slab in our DFT code, with a search for lower electronic states, 2 runs (66 to 72 atoms): 109 to 398 s each on 16 vCPUs (AMD EPYC, Intel Xeon).", "optB88-vdW single point on a slab in our DFT code, with a search for lower electronic states, 2 runs (66 to 72 atoms): 31 to 75 s each on 16 vCPUs (AMD EPYC).", "RPBE single point on a slab in our DFT code, with a search for lower electronic states, 2 runs (66 to 72 atoms): 29 to 119 s each on 16 vCPUs (AMD EPYC, Intel Xeon).", "searches for saddles and their ends with a learned potential, and not DFT (72 atoms): 25 s on one shared H100.", "rev-vdW-DF2 force constants of an adsorbate by finite differences in our DFT code (72 atoms): 500 s on 16 vCPUs (AMD EPYC)."]}